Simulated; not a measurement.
{"formula": "Ca4UN4", "space_group": "C2/m", "property": "electric field gradients and quadrupole couplings", "method": {"name": "r²SCAN", "program": "dft", "known_error": "In our tests on 74 crystals, none a known magnet or with a U, 83 quadrupole couplings lay typically 10% from the measured ones, but small ones can be far off, and in four salts with nearly degenerate d orbitals Fe's Mössbauer splittings were mostly 1.6 to 3 times too large."}, "notes": ["The gradients are for atoms at rest. Vzz is the tensor's principal value of largest size. A coupling is the size of eQVzz/h, for the isotope's tabulated quadrupole moment Q (Stone, IAEA, INDC(NDS)-0833, 2021). A site's number counts its element's sites in the structure's order.", "Spin–orbit coupling is left out, which can move the gradients at and beside U. In our tests it moved some heavy elements' by next to nothing, and Bi's in Bi₂Se₃ by over half.", "The remaining notes are on the crystal's structure and ground state.", "A partly filled 5f shell has several states in r²SCAN, and a calculation can end in one that is up to 0.1 eV per atom above the lowest, with another gap and another ranking of the magnetic orders. In our tests against measurement, r²SCAN bound U₂N₃ too strongly, by 0.12 to 0.15 eV per atom, though it had UN's formation energy right.", "The ground state's moments on uranium are the spins alone, without the orbital moments that spin–orbit coupling brings. The real moments on uranium, and their order, may be quite different, or they may vanish.", "r²SCAN puts the filled 5f levels of uranium too high and the empty ones too low, so the real gap may be much wider than r²SCAN's.", "r²SCAN can choose the wrong magnetic order, or give one to a crystal that really has none."], "caution": "The crystal's structure or ground state is in some doubt; see the notes after the results.", "structure": {"cell": {"a": 11.684, "b": 3.551, "c": 8.6, "beta": 120.56}, "sites": [["Ca", "4i", 0.2043, 0, 0.81], ["Ca", "4i", 0.3856, 0, 0.6093], ["U", "2a", 0, 0, 0], ["N", "4i", 0.1884, 0, 0.2761], ["N", "4i", 0.4169, 0, 0.0892]], "relaxed_in": "r²SCAN", "starting_structure": "a calculated one from the Alexandria database"}, "values": {"sites": {"Ca1": {"Vzz_1e21_V_per_m2": 2.5, "asymmetry": 0.39, "isotope": "43Ca", "quadrupole_coupling_size_MHz": 2.47, "highest_NQR_line_MHz": 0.521}, "Ca2": {"Vzz_1e21_V_per_m2": -3.48, "asymmetry": 0.59, "isotope": "43Ca", "quadrupole_coupling_size_MHz": 3.44, "highest_NQR_line_MHz": 0.71}, "U": {"Vzz_1e21_V_per_m2": null}, "N1": {"Vzz_1e21_V_per_m2": 1.01, "asymmetry": 0.47, "isotope": "14N", "quadrupole_coupling_size_MHz": 0.501, "highest_NQR_line_MHz": 0.435}, "N2": {"Vzz_1e21_V_per_m2": 0.88, "asymmetry": 0.41, "isotope": "14N", "quadrupole_coupling_size_MHz": 0.433, "highest_NQR_line_MHz": 0.369}}}, "ground_state": {"method": "r²SCAN", "program": "dft", "energy_above_hull_meV_per_atom": 26, "magnetic_order": "antiferromagnetic"}, "notes_on_the_results": {"notes": ["In 10²¹ V/m², Vzz comes out as +33.4 (asymmetry 0.66) at U. That isn't given as a value, since the f shell may be partly filled, and this calculation can't be relied on for which of its orbitals are filled.", "By Löwdin's projections, N1's p orbital along the axis of Vzz holds 1.40 electrons, and the two across it 1.41 each on average; N2's p orbital along the axis of Vzz holds 1.36 electrons, and the two across it 1.39 each on average. These counts move charge from anions to cations, so they compare only between sites with like neighbours, and to about 0.03 electron. In our tests an imbalance of under 0.2 electron followed the gradient poorly.", "The gradients are those of the magnetic state, whose order, uneven filling of the orbitals or slight distortion can give a site a gradient or an asymmetry that the structure's symmetry forbids. Where it makes a site's atoms differ, the largest is given. Vzz runs from +0.80 to +0.88 at N2 and from −3.48 to −3.11 at Ca2. An NQR line leaves out the hyperfine field of that order, which would split it.", "The remaining notes are on the crystal's structure and ground state.", "The ground state's band edges weren't searched for again with spin–orbit coupling, so its gap with that may be too wide."]}, "run_times": {"this_property": ["r²SCAN single point with electric field gradients (36 atoms, 72 k-points, spin-polarised): 5.5 min on 16 vCPUs (Intel Xeon).", "r²SCAN single point (36 atoms, 72 k-points, spin-polarised): 4.9 min on 16 vCPUs (Intel Xeon).", "Together these used 2.8 vCPU-hours."]}}